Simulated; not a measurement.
{"material": "amorphous Ni₇₆Mo₁₄N₁₀", "nominal_atomic_percent": {"Mo": 14.0, "N": 10.0, "Ni": 76.0}, "how_its_cells_were_made": "The learned potential PET-MAD-S 1.6 cooled 6 melts of about 100 atoms (starting temperature 2400 to 2800 K) at 54 to 61 K/ps, with its pressure corrected to DFT's, to 45% of their starting temperature, and then to 300 K in a few ps. VASP, in r²SCAN at one k-point, with collinear spin from a ferromagnetic start, then relaxed each glass's atoms and volume at 0 K. Springs keep nitrogen atoms from pairing while a cell is hot, so a real melt might lose that nitrogen as gas. So fast a quench leaves more disorder than a real glass has, and the composition may really crystallise or unmix.", "cell": "Number 3 of 6. One cell's values scatter about the glass's.", "atoms_in_the_cell": {"Mo": 14, "N": 10, "Ni": 76}, "structure": {"method": "A learned potential's quench, relaxed in r²SCAN by VASP.", "cubic_cell_side_angstrom": 10.343, "positions_angstrom": {"Mo": [[5.91, 5.24, 5.64], [4.83, 8.8, 6.34], [7.84, 7.51, 5.71], [0.56, 10.32, 4.55], [9.15, 4.69, 9.56], [1.06, 7.51, 7.71], [1.88, 6.41, 1.71], [7.94, 2.84, 3.0], [4.48, 4.43, 7.8], [1.99, 2.1, 0.9], [6.43, 6.06, 9.4], [3.85, 1.41, 7.66], [7.79, 10.12, 9.19], [3.7, 4.09, 0.95]], "N": [[5.88, 7.21, 5.83], [8.02, 5.59, 5.4], [6.27, 5.3, 7.6], [3.56, 4.79, 6.04], [8.06, 5.97, 0.34], [4.69, 5.13, 9.82], [3.74, 5.63, 2.27], [9.0, 1.65, 1.89], [3.81, 8.17, 4.8], [0.62, 5.52, 2.98]], "Ni": [[9.77, 0.79, 8.32], [2.91, 9.31, 7.84], [5.78, 8.99, 2.22], [6.05, 8.5, 10.32], [7.34, 1.48, 4.98], [5.67, 2.76, 1.76], [6.17, 0.89, 3.0], [5.95, 3.58, 9.94], [0.37, 6.71, 9.97], [1.48, 9.9, 1.04], [3.61, 2.89, 5.74], [9.87, 5.63, 5.78], [5.58, 5.15, 2.72], [9.7, 0.72, 0.5], [7.9, 9.43, 1.22], [8.13, 2.36, 9.87], [2.31, 8.06, 9.97], [7.41, 3.94, 8.01], [1.66, 3.9, 2.59], [4.51, 6.73, 0.78], [3.41, 8.7, 1.7], [10.03, 4.11, 3.88], [10.04, 8.31, 1.48], [3.64, 2.5, 3.15], [0.25, 1.72, 2.81], [1.69, 4.39, 6.06], [4.27, 1.9, 10.03], [8.18, 1.88, 7.15], [7.42, 4.42, 1.27], [7.1, 6.98, 1.65], [7.97, 3.76, 5.41], [9.68, 2.03, 5.2], [3.61, 4.79, 4.17], [2.3, 0.53, 3.05], [1.49, 8.53, 3.19], [8.49, 7.71, 9.87], [4.16, 9.67, 3.84], [5.25, 9.94, 8.6], [9.59, 5.65, 1.59], [6.22, 0.71, 0.49], [5.7, 3.13, 4.17], [6.07, 7.27, 3.88], [1.33, 2.03, 7.0], [9.95, 6.97, 3.54], [1.63, 2.43, 4.55], [6.24, 1.69, 8.59], [7.87, 5.49, 3.55], [6.61, 9.57, 4.55], [0.21, 2.68, 9.28], [6.78, 8.1, 7.98], [2.74, 0.52, 5.64], [2.88, 5.82, 9.33], [0.17, 9.12, 9.49], [2.49, 3.14, 8.92], [6.77, 10.31, 6.84], [9.16, 6.42, 7.86], [1.73, 0.76, 9.12], [10.28, 8.11, 5.53], [4.21, 0.67, 1.74], [1.22, 4.49, 0.22], [4.4, 7.68, 8.72], [2.24, 8.51, 5.59], [3.59, 9.97, 10.12], [9.82, 3.6, 7.1], [8.22, 8.36, 3.35], [8.8, 10.03, 5.6], [5.03, 0.93, 5.3], [8.64, 0.32, 3.19], [3.09, 6.48, 6.85], [9.05, 8.77, 7.58], [3.72, 7.06, 3.43], [5.93, 2.67, 6.52], [9.79, 3.25, 1.19], [0.92, 5.06, 8.2], [1.6, 6.27, 4.54], [0.78, 9.94, 6.94]]}}, "density": {"method": "The volume that VASP's r²SCAN gave after the learned potential's quench.", "known_error": "Against 31 measured amorphous metals it was 3% high on average, and its root-mean-square error in a change was 9%.", "g_per_cm3": 8.92}}